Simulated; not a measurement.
{"formula": "Ag4Se2S", "space_group": "C2/m", "property": "Bader charges", "method": {"name": "r²SCAN, with Bader's analysis of the density", "program": "our DFT code", "known_error": "In our tests on over 100 crystals, our DFT code's and VASP's mean charges of an element differed by 0.01 e in the median, and by about 0.3 e at most, in perchlorates, where our DFT code's match a calculation with all the electrons."}, "notes": ["Sites are numbered by element in the order of the structure's list, and are given only where an element's atoms differ by 0.05 e or more.", "A Bader charge is not an oxidation state: in a salt it's usually smaller, and in an alloy it also counts how the atoms share the space.", "Our own script averages the atoms' charges, and gives any maximum of the density on a bond between two like atoms of a non-metal or metalloid to those atoms.", "Electrons between the atoms, as in an electride, count as an atom's unless the density has a maximum there.", "The remaining notes are on the crystal's structure and ground state.", "r²SCAN puts Cu's and Ag's filled d levels too high, so such a compound's gap is typically 0.6 to 1.1 eV too narrow, and can close."], "values": {"mean_charges_e": {"Ag": 0.36, "Se": -0.33, "S": -0.77}, "charges_of_unlike_sites_e": {"Ag1": 0.33, "Ag2": 0.39}, "mean_basin_volumes_Å3": {"Ag": 19.1, "Se": 24.1, "S": 21.5}}, "structure": {"cell": {"a": 11.824, "b": 4.251, "c": 7.171, "beta": 125.79}, "sites": [["Ag", "4i", 0.1524, 0, 0.8584], ["Ag", "4i", 0.3538, 0, 0.7615], ["Se", "4i", 0.3709, 0, 0.394], ["S", "2a", 0, 0, 0]], "relaxed_in": "r²SCAN", "starting_structure": "a calculated one from the Alexandria database"}, "ground_state": {"method": "r²SCAN", "program": "our DFT code", "energy_above_hull_meV_per_atom": 64, "magnetic_order": "none"}, "run_times": {"this_property": ["Our DFT code, r²SCAN single point with Bader charges (7 atoms, 672 k-points): 11 s on 16 vCPUs (Intel Xeon)."]}}